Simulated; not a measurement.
{"formula": "Ir2Al5", "space_group": "Cccm", "property": "optical response and colour of a metal", "method": {"name": "r²SCAN", "program": "dft", "known_error": "In our tests on 21 metals, its reflectance near 633 nm missed the measured one by 4 percentage points in the median, but by 19 to 28 in copper, TiN and AuAl₂, and in an earlier test by 38 in VN."}, "notes": ["The spectrum is that of independent particles, without local fields or spin–orbit coupling. The free electrons' damping isn't calculated, but taken as 0.1 eV. The transitions between bands are smeared by 0.1 eV, and their lifetimes, which would smooth peaks and dips, are left out.", "A reflectance is a flat surface's at normal incidence, and the colour is that of its mirror reflection in daylight. They and ε are means over polarisations. The film is free-standing and has that mean ε, and the sunlight is AM1.5G. The sphere is far smaller than the wavelength, and a value for a range is a mean over photon energy.", "The lowest plasmon is taken as the first energy at which ε₁ rises through zero with an ε₂ under 2, or under 5 if that zero is sharp. The strongest peak of energy loss can lie far higher. Over 8 eV ε₁ often grazes zero, so the plasmon can be many eV wide, and another zero could have counted. Its energy hasn't been tested against measurement."], "caution": "The crystal's structure or ground state is in some doubt; see the notes after the results.", "structure": {"cell": {"a": 6.457, "b": 12.117, "c": 5.343}, "sites": [["Ir", "8l", 0.2405, 0.3742, 0], ["Al", "4a", 0, 0, 0.25], ["Al", "8h", 0, 0.2356, 0.25], ["Al", "8l", 0.1497, 0.5777, 0]], "relaxed_in": "r²SCAN", "starting_structure": "a calculated one from the Alexandria database"}, "values": {"unscreened_plasma_energy_of_free_electrons_eV": 4.61, "least_unscreened_plasma_energy_over_polarisations_eV": 3.01, "polarisation_of_plasmon_and_onset": "along c", "lowest_plasmon_eV": 19.51, "interband_onset_eV": null, "reflectance_percent": {"450 nm": 45, "550 nm": 47, "633 nm": 46, "650 nm": 46}, "permittivity_at_633_nm": {"ε1": 7.0, "ε2": 17}, "interband_ε2": {"0.5 eV": 28, "0.75 eV": 24, "1 eV": 22, "1.25 eV": 19, "1.5 eV": 16, "2 eV": 17, "3 eV": 15, "5 eV": 11}, "colour_CIELAB": {"L*": 74, "a*": -2, "b*": 2, "C*": 3}, "sunlight_absorbed_by_an_opaque_piece_percent": 47, "daylight_through_a_10_nm_film_percent": 25, "width_of_hyperbolic_range_eV": 0.0, "absorption_of_a_small_sphere_in_water_um2_per_um3": {"400 to 700 nm": 13, "700 to 1350 nm": 6.7}, "mean_interband_ε2_from_800_to_2500_nm": 21}, "ground_state": {"method": "r²SCAN", "program": "dft", "energy_above_hull_meV_per_atom": 58, "magnetic_order": "none"}, "notes_on_the_results": {"notes": ["The free electrons' plasma energy is 4.61 eV (5.2 along a, 3.0 along b and 5.3 along c). The plasmon is given for light polarised along c, where the crystal conducts best. That polarisation's ε₁ first rises through zero at 1.71 eV, but with an ε₂ of 15 that is too damped to count as a plasmon. The lowest zero that is sharp, or has little loss, is the plasmon at 19.51 eV.", "For light polarised along c, the ε₂ of the transitions between bands is already over 1 at 0.3 eV, the lowest energy that is looked at, so no onset is given. A clear window, in which it stays under 1 just above the plasmon, is looked for only where the plasmon lies under 5 eV.", "At 633 nm, by axis, ε is 6.6 + 13i along a, 13 + 24i along b and 1.6 + 14i along c. Depending on the polarisation, it reflects 41% along a, 52% along b and 45% along c, a contrast of 11 points.", "The absorption of a small sphere of it in water has no strong, clear peak between 0.5 and 5 eV, but rises to 42 μm² per μm³ by 5 eV. The sphere's plasmon needs ε₁ near −3.5 and a small ε₂.", "From 3.40 eV to 4.95 eV, ε₁ is negative for one polarisation and positive for another, and that is the widest of several such stretches. But to count as hyperbolic it has to be larger in size than ε₂ in both, and no such range is 0.05 eV wide. Within that stretch it comes nearest at 4.00 eV, where ε is −3.7 + 12i along a, 3.1 + 10i along b and 0.36 + 11i along c.", "The remaining notes are on the crystal's structure and ground state.", "The crystal lies 58 meV per atom above another structure of this formula, one built by analogy with a form of Rh₂Al₅, in space group P6_3/mmc."]}, "run_times": {"this_property": ["r²SCAN single point with independent-particle optics (14 atoms, 288 k-points, 144-point k-mesh for the optics, 135 bands, k·p interpolation between the k-points): 2.4 min on 4 vCPUs (Intel Xeon)."]}}